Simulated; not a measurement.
{"formula": "LaRhPdSbAs", "space_group": "P4/nmm", "property": "optical response and colour of a metal", "method": {"name": "r²SCAN", "program": "dft", "known_error": "In our tests on 21 metals, its reflectance near 633 nm missed the measured one by 4 percentage points in the median, but by 19 to 28 in copper, TiN and AuAl₂, and in an earlier test by 38 in VN."}, "notes": ["The spectrum is that of independent particles, without local fields or spin–orbit coupling. The free electrons' damping isn't calculated, but taken as 0.1 eV. The transitions between bands are smeared by 0.1 eV, and their lifetimes, which would smooth peaks and dips, are left out.", "A reflectance is a flat surface's at normal incidence, and the colour is that of its mirror reflection in daylight. They and ε are means over polarisations. The film is free-standing and has that mean ε, and the sunlight is AM1.5G. The sphere is far smaller than the wavelength, and a value for a range is a mean over photon energy.", "r²SCAN misplaces the f levels of La, so the transitions from or to them are unreliable.", "The lowest plasmon is taken as the first energy at which ε₁ rises through zero with an ε₂ under 2, or under 5 if that zero is sharp. The strongest peak of energy loss can lie far higher. Over 8 eV ε₁ often grazes zero, so the plasmon can be many eV wide, and another zero could have counted. Its energy hasn't been tested against measurement."], "values": {"unscreened_plasma_energy_of_free_electrons_eV": 4.27, "least_unscreened_plasma_energy_over_polarisations_eV": 3.62, "polarisation_of_plasmon_and_onset": "across c", "lowest_plasmon_eV": 14.36, "interband_onset_eV": null, "reflectance_percent": {"450 nm": 38, "550 nm": 42, "633 nm": 40, "650 nm": 41}, "permittivity_at_633_nm": {"ε1": 2.0, "ε2": 11}, "interband_ε2": {"0.5 eV": 50, "0.75 eV": 29, "1 eV": 23, "1.25 eV": 20, "1.5 eV": 13, "2 eV": 10, "3 eV": 10, "5 eV": 8.2}, "colour_CIELAB": {"L*": 70, "a*": -2, "b*": 3, "C*": 4}, "sunlight_absorbed_by_an_opaque_piece_percent": 48, "daylight_through_a_10_nm_film_percent": 37, "width_of_hyperbolic_range_eV": 0.0, "absorption_of_a_small_sphere_in_water_um2_per_um3": {"400 to 700 nm": 18, "700 to 1350 nm": 8.8}, "mean_interband_ε2_from_800_to_2500_nm": 25}, "structure": {"origin_choice": 2, "cell": {"a": 4.492, "c": 10.263}, "sites": [["La", "2c", 0.25, 0.25, 0.2305], ["Rh", "2c", 0.25, 0.25, 0.631], ["Pd", "2a", 0.75, 0.25, 0], ["Sb", "2b", 0.75, 0.25, 0.5], ["As", "2c", 0.25, 0.25, 0.8675]], "relaxed_in": "r²SCAN", "starting_structure": "a calculated one from the Open Quantum Materials Database"}, "ground_state": {"method": "r²SCAN", "program": "dft", "energy_above_hull_meV_per_atom": 60, "magnetic_order": "none"}, "notes_on_the_results": {"notes": ["The free electrons' plasma energy is 4.27 eV (4.6 across c and 3.6 along c). The plasmon is given for light polarised across c, where the crystal conducts best. That polarisation's ε₁ first rises through zero at 1.79 eV, but with an ε₂ of 11 that is too damped to count as a plasmon. The lowest zero that is sharp, or has little loss, is the plasmon at 14.36 eV.", "For light polarised across c, the ε₂ of the transitions between bands is already over 1 at 0.3 eV, the lowest energy that is looked at, so no onset is given. A clear window, in which it stays under 1 just above the plasmon, is looked for only where the plasmon lies under 5 eV.", "At 633 nm, depending on the polarisation, it reflects 39% across c and 43% along c, a contrast of 4 points.", "The absorption of a small sphere of it in water has no strong, clear peak between 0.5 and 5 eV, but rises to 46 μm² per μm³ by 5 eV. The sphere's plasmon needs ε₁ near −3.5 and a small ε₂.", "From 6.11 eV to 6.38 eV, ε₁ is negative for one polarisation and positive for another, and that is the widest of several such stretches. But to count as hyperbolic it has to be larger in size than ε₂ in both, and no such range is 0.05 eV wide. Within that stretch it comes nearest at 6.25 eV, where ε is −0.81 + 8.7i across c and 0.73 + 8.4i along c."]}, "run_times": {"this_property": ["r²SCAN single point with independent-particle optics (10 atoms, 294 k-points, 147-point k-mesh for the optics, 182 bands, k·p interpolation between the k-points): 3.0 min on 4 vCPUs (Intel Xeon)."]}}